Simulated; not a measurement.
{"material": "amorphous Si₂₅Sb₇Te₆₈", "family": "selector and phase-change alloys", "design": {"base": "Te", "second": "Sb", "second_percent": 7, "third": "Si", "third_percent": 25, "fourth": null, "fourth_percent": 0}, "nominal_atomic_percent": {"Sb": 7.0, "Si": 25.0, "Te": 68.0}, "method": "One cell of this glass, which learned potentials quenched from the melt and DFT then relaxed. One cell's values scatter about the glass's. The melts were cooled under a load, which was chosen to bring six trial glasses near their measured densities. So fast a quench leaves more disorder than a real glass has, and the composition may really crystallise or unmix. VASP then calculated the cells in r²SCAN+rVV10 at one k-point, without spin. A cell counts as relaxed if no force is over 0.15 eV/Å. A learned potential proposes how the ions follow a strain or a field, and directions in which it slides are pinned. That can leave one cell's modulus a fifth too high. The moduli are Voigt's averages, an upper bound. Neighbours are counted within 0.4 Å of the sum of their covalent radii but not across four-membered rings, and their means are over the atoms. The mean bond length averages each kind of bond's median. The formation energy is from the elements' crystals and molecules, whose runs had their own cutoff and k-meshes, with no correction. The electrons' responses are plain r²SCAN's. The spectrum is of independent electrons on a finer mesh, with the empty bands raised by HSE06's shift. Tauc's line is fitted where α is 100,000 to 400,000 per cm. The index is at 1550 nm, from that spectrum alone. The index leaves out the defects' absorption, below the Tauc gap or under 0.25 eV in r²SCAN. A nearly gapless cell's index can be a fifth from the others'.", "check_against_measurements": {"summary": "Against measurements on chalcogenide films and glasses, this method's mean error, and its root-mean-square error in a change, were: density 3% low and 4% (32 cases, and 1 with no value); Young's modulus 14% low and 20% (32 cases); index 7% high and 11% (18 cases); dielectric constant κ 4% high and 24% (8 cases, and 2 with no value); Tauc gap 22% low and 29% (27 cases). Over amorphous materials of all sorts, they were 1% high and 2% for 50 bond lengths, and 1% high and 13% for 53 coordination numbers. Between like materials the Tauc gap did no better than predicting no change. There were too few cases to judge dielectric constant κ. No formation energy or thermal conductivity was compared.", "properties": {"density": {"bar": "met", "least_change_taken_as_resolved": "10%"}, "Young's modulus": {"bar": "missed, with an error in a change of 20%, against a bar of 13% and 44% for predicting no change", "least_change_taken_as_resolved": "22%"}, "refractive index": {"bar": "missed, with an error in a change of 11%, against a bar of 3.5% and 22% for predicting no change", "least_change_taken_as_resolved": "13%"}, "mean bond length": {"bar": "missed, with an error in a change of 2.7% among films, against a bar of 2% and 22% for predicting no change", "least_change_taken_as_resolved": "4%"}, "mean coordination number": {"bar": "missed, with an error in a change of 13% (15% among films), against a bar of 10% and 69% for predicting no change", "least_change_taken_as_resolved": "17%"}}, "failed": {"Tauc gap, between like materials": "an error in a change of 29%, against a bar of 9% and 24% for predicting no change"}}, "atoms_in_the_cell": {"Sb": 8, "Si": 25, "Te": 69}, "density_g_per_cm3": 4.651, "youngs_modulus_gpa": 15.226, "mean_coordination": 2.588, "mean_bond_length_angstrom": 2.614, "formation_energy_ev_per_atom": 0.027, "static_dielectric_constant": 13.249, "refractive_index": 3.172, "tauc_gap_ev": 1.213, "bulk_modulus_gpa": 12.103, "shear_modulus_gpa": 5.9, "electronic_dielectric_constant": 9.154, "hse06_gap_between_levels_at_gamma_ev": 1.19, "failures": [], "structure_from_the_learned_potential": {"cubic_cell_side_angstrom": 15.425, "positions_angstrom": {"Sb": [[13.473, 9.236, 14.339], [3.868, 7.043, 10.331], [13.315, 0.043, 9.734], [14.291, 9.055, 7.958], [0.441, 9.85, 3.352], [14.235, 15.406, 5.641], [2.363, 4.524, 10.164], [10.301, 14.575, 6.746]], "Si": [[8.193, 6.309, 2.965], [6.435, 12.05, 3.077], [1.196, 3.115, 3.594], [4.151, 3.069, 11.389], [2.126, 8.469, 6.288], [0.394, 11.687, 0.325], [12.287, 8.865, 10.856], [0.664, 0.945, 11.661], [4.48, 4.314, 13.384], [11.763, 4.508, 13.099], [7.978, 12.179, 9.458], [6.07, 4.169, 8.486], [11.585, 1.092, 3.748], [2.505, 1.488, 14.352], [8.776, 5.449, 6.301], [7.913, 10.112, 1.22], [11.004, 0.533, 13.12], [8.915, 13.924, 10.698], [6.382, 6.109, 0.274], [7.107, 11.539, 12.917], [6.952, 12.914, 6.505], [10.445, 1.94, 0.294], [13.863, 7.036, 11.042], [2.318, 1.228, 5.794], [10.964, 5.901, 9.646]], "Te": [[6.303, 2.309, 10.237], [12.378, 0.414, 15.221], [7.768, 14.922, 5.287], [12.668, 10.272, 2.932], [13.387, 13.551, 7.636], [2.208, 15.162, 0.709], [6.876, 3.778, 6.091], [4.968, 10.43, 13.647], [15.3, 1.238, 2.496], [4.115, 7.1, 0.56], [13.104, 2.88, 2.796], [11.3, 1.78, 6.147], [4.299, 2.839, 15.408], [0.646, 7.897, 10.209], [10.976, 4.437, 0.076], [3.536, 2.226, 3.805], [6.876, 14.001, 12.267], [3.296, 0.616, 11.998], [8.586, 7.609, 0.675], [0.184, 1.725, 9.34], [6.579, 6.234, 9.78], [4.519, 13.699, 0.072], [1.301, 10.538, 12.069], [5.803, 13.235, 8.724], [0.955, 12.609, 2.571], [9.402, 1.421, 2.528], [9.253, 0.437, 9.137], [13.373, 10.934, 10.005], [5.437, 10.252, 1.556], [13.895, 5.958, 13.356], [3.643, 4.09, 7.622], [3.925, 1.256, 7.726], [4.173, 7.657, 7.51], [9.626, 4.265, 8.335], [5.22, 11.647, 5.231], [3.016, 8.715, 3.983], [3.869, 10.661, 11.068], [12.397, 8.952, 5.385], [7.834, 10.143, 10.918], [8.872, 11.277, 3.238], [0.389, 2.607, 13.57], [6.794, 5.27, 13.382], [1.003, 5.302, 2.428], [13.34, 5.16, 9.451], [1.488, 14.31, 5.755], [6.273, 14.393, 2.104], [9.024, 11.539, 7.252], [6.933, 4.358, 2.012], [8.18, 7.871, 6.606], [1.712, 12.725, 13.828], [14.508, 6.766, 4.066], [11.02, 9.452, 12.921], [6.649, 7.757, 4.321], [8.749, 11.656, 14.85], [12.406, 8.037, 1.301], [10.763, 8.283, 8.883], [12.444, 14.15, 3.71], [12.049, 2.383, 11.673], [9.973, 5.811, 11.945], [0.454, 2.972, 6.03], [13.364, 11.934, 15.167], [8.763, 1.293, 13.965], [10.213, 5.447, 4.195], [11.048, 13.627, 12.053], [0.408, 6.607, 6.501], [1.011, 10.626, 7.044], [0.95, 9.228, 0.601], [2.857, 6.232, 13.514], [14.822, 14.227, 11.815]]}}, "structure_relaxed_by_dft": {"cubic_cell_side_angstrom": 15.525, "positions_angstrom": {"Sb": [[13.697, 9.058, 14.434], [3.833, 7.166, 10.326], [13.436, 15.453, 9.6], [14.38, 9.142, 8.063], [0.418, 10.028, 3.288], [14.464, 15.452, 5.768], [2.261, 4.719, 10.309], [10.246, 14.732, 7.042]], "Si": [[8.306, 6.13, 2.902], [6.468, 12.19, 3.135], [1.239, 3.332, 3.431], [4.107, 3.221, 11.447], [2.107, 8.67, 6.401], [0.407, 11.789, 0.229], [12.246, 8.848, 10.956], [0.647, 0.931, 11.644], [4.31, 4.547, 13.406], [11.925, 4.356, 13.166], [7.993, 12.27, 9.665], [5.982, 4.196, 8.472], [11.726, 1.081, 3.916], [2.453, 1.609, 14.45], [8.719, 5.467, 6.36], [7.977, 10.143, 1.295], [11.3, 0.465, 13.2], [8.919, 14.038, 10.881], [6.565, 6.184, 0.314], [7.119, 11.673, 13.176], [6.996, 12.959, 6.648], [10.851, 1.789, 0.379], [13.86, 7.046, 11.046], [2.403, 1.368, 5.614], [10.907, 5.88, 9.787]], "Te": [[6.151, 2.336, 10.239], [12.562, 0.014, 15.341], [7.882, 14.973, 5.44], [12.611, 10.259, 2.759], [13.702, 13.448, 7.611], [2.113, 15.368, 0.719], [6.951, 3.652, 6.172], [4.944, 10.6, 13.905], [15.303, 1.63, 2.192], [4.576, 6.831, 1.519], [13.148, 3.072, 3.208], [11.299, 1.763, 6.292], [4.184, 3.102, 15.473], [0.539, 8.006, 10.27], [11.885, 4.126, 0.162], [3.573, 2.369, 3.614], [6.916, 14.14, 12.49], [3.256, 0.759, 12.119], [8.771, 7.687, 0.758], [0.185, 1.665, 9.298], [6.527, 6.27, 9.779], [4.4, 13.813, 0.238], [1.324, 10.719, 12.15], [5.841, 13.333, 8.865], [0.813, 12.808, 2.466], [9.639, 1.194, 2.511], [9.164, 0.511, 9.368], [13.348, 10.941, 10.137], [5.486, 10.378, 1.612], [13.999, 5.874, 13.303], [3.567, 4.189, 7.607], [3.911, 1.38, 7.617], [4.189, 7.832, 7.517], [9.552, 4.3, 8.436], [5.263, 11.758, 5.322], [2.987, 9.046, 4.112], [3.934, 10.754, 11.258], [12.489, 9.084, 5.27], [7.794, 10.265, 11.176], [8.882, 11.328, 3.339], [0.182, 2.415, 13.651], [6.504, 5.832, 13.363], [1.144, 5.622, 2.492], [13.297, 5.225, 9.401], [1.607, 14.507, 5.542], [6.276, 14.538, 2.176], [9.013, 11.566, 7.471], [7.677, 4.202, 1.43], [8.058, 7.847, 6.399], [1.698, 12.955, 13.863], [14.605, 7.011, 4.062], [11.14, 9.307, 13.137], [6.373, 7.23, 4.117], [8.787, 11.78, 15.079], [12.606, 7.874, 1.295], [10.592, 8.27, 9.109], [12.808, 14.359, 3.677], [12.465, 2.262, 11.775], [9.93, 5.421, 12.079], [0.531, 3.087, 5.869], [13.49, 11.794, 15.059], [9.144, 1.468, 14.069], [10.243, 5.33, 4.303], [11.121, 13.681, 12.086], [0.426, 6.751, 6.507], [0.979, 10.782, 7.254], [1.145, 9.38, 0.566], [2.345, 6.036, 13.142], [14.928, 14.268, 11.73]]}}, "run_times": ["melt and quench on a learned NEP in LAMMPS, and an anneal on PET-MAD-S 1.6, 6 runs (98 to 102 atoms): 596 to 817 s each on 4 vCPUs (AMD EPYC, Intel Xeon).", "r²SCAN+rVV10 relaxation in VASP, 6 runs (98 to 102 atoms): 779 to 1,560 s each on 16 vCPUs (AMD EPYC, Intel Xeon).", "r²SCAN response to a field in VASP, 4 runs (98 to 102 atoms): 1,437 to 4,308 s each on 16 vCPUs (AMD EPYC, Intel Xeon).", "r²SCAN+rVV10 force constants in VASP, 4 runs (98 to 102 atoms): 568 to 947 s each on 16 vCPUs (AMD EPYC, Intel Xeon).", "r²SCAN+rVV10 elastic constants in VASP, 6 runs (98 to 102 atoms): 904 to 3,047 s each on 16 vCPUs (AMD EPYC, Intel Xeon).", "HSE06 levels in VASP, 4 runs (98 to 102 atoms): 179 to 633 s each on 16 vCPUs (AMD EPYC, Intel Xeon).", "r²SCAN optical spectrum in VASP, 4 runs (98 to 102 atoms): 420 to 823 s each on 16 vCPUs (AMD EPYC, Intel Xeon)."]}